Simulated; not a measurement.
{"formula": "Cs2Cu2Sb2Se5", "space_group": "P-1", "property": "Bader charges", "method": {"name": "r²SCAN+rVV10, with Bader's analysis of the density", "program": "our DFT code", "known_error": "In our tests on over 100 crystals, our DFT code's and VASP's mean charges of an element differed by 0.01 e in the median, and by about 0.3 e at most, in perchlorates, where our DFT code's match a calculation with all the electrons."}, "notes": ["Sites are numbered by element in the order of the structure's list, and are given only where an element's atoms differ by 0.05 e or more.", "A Bader charge is not an oxidation state: in a salt it's usually smaller, and in an alloy it also counts how the atoms share the space.", "Our own script averages the atoms' charges, and gives any maximum of the density on a bond between two like atoms of a non-metal or metalloid to those atoms.", "The values leave out spin–orbit coupling.", "The remaining notes are on the crystal's structure and ground state.", "r²SCAN+rVV10 puts Cu's and Ag's filled d levels too high, so such a compound's gap is typically 0.6 to 1.1 eV too narrow, and can close."], "structure": {"cell": {"a": 7.589, "b": 8.762, "c": 10.285, "alpha": 91.85, "beta": 92.28, "gamma": 103.56}, "sites": [["Cs", "2i", 0.2354, 0.4467, 0.386], ["Cs", "2i", 0.2366, 0.302, 0.9041], ["Cu", "2i", 0.0947, 0.9913, 0.6094], ["Cu", "2i", 0.3734, 0.8691, 0.5719], ["Sb", "2i", 0.3006, 0.856, 0.8813], ["Sb", "2i", 0.3187, 0.9215, 0.2617], ["Se", "2i", 0.0161, 0.1154, 0.1862], ["Se", "2i", 0.0718, 0.8001, 0.4221], ["Se", "2i", 0.2434, 0.6793, 0.0872], ["Se", "2i", 0.3498, 0.6538, 0.7149], ["Se", "2i", 0.4155, 0.16, 0.6092]], "relaxed_in": "r²SCAN+rVV10", "starting_structure": "a measured one from the Crystallography Open Database"}, "values": {"mean_charges_e": {"Cs": 0.8, "Cu": 0.37, "Sb": 0.85, "Se": -0.81}, "charges_of_unlike_sites_e": {"Sb1": 0.82, "Sb2": 0.89, "Se1": -0.83, "Se2": -0.78, "Se3": -0.81, "Se4": -0.84, "Se5": -0.79}, "mean_basin_volumes_Å3": {"Cs": 38.3, "Cu": 13.8, "Sb": 26.8, "Se": 34.8}}, "ground_state": {"method": "r²SCAN+rVV10", "program": "our DFT code", "energy_above_hull_meV_per_atom": 6, "magnetic_order": "none"}, "run_times": {"this_property": ["Our DFT code, r²SCAN+rVV10 single point with Bader charges (22 atoms, 72 k-points): 60 s on 16 vCPUs (AMD EPYC)."]}}